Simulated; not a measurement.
{"material": "amorphous Ge₅Se₇₈S₁₇", "family": "selector and phase-change alloys", "design": {"base": "Se", "second": "S", "second_percent": 17, "third": "Ge", "third_percent": 5, "fourth": null, "fourth_percent": 0}, "nominal_atomic_percent": {"Ge": 5.0, "S": 17.0, "Se": 78.0}, "method": "One cell of this glass, which learned potentials quenched from the melt and DFT then relaxed. One cell's values scatter about the glass's. The melts were cooled under a load, which was chosen to bring six trial glasses near their measured densities. So fast a quench leaves more disorder than a real glass has, and the composition may really crystallise or unmix. VASP then calculated the cells in r²SCAN+rVV10 at one k-point, without spin. A cell counts as relaxed if no force is over 0.15 eV/Å. A learned potential proposes how the ions follow a strain or a field, and directions in which it slides are pinned. That can leave one cell's modulus a fifth too high. The moduli are Voigt's averages, an upper bound. Neighbours are counted within 0.4 Å of the sum of their covalent radii but not across four-membered rings, and their means are over the atoms. The mean bond length averages each kind of bond's median. The formation energy is from the elements' crystals and molecules, whose runs had their own cutoff and k-meshes, with no correction. The electrons' responses are plain r²SCAN's. The spectrum is of independent electrons on a finer mesh, with the empty bands raised by HSE06's shift. Tauc's line is fitted where α is 100,000 to 400,000 per cm. The index is at 1550 nm, from that spectrum alone. The index leaves out the defects' absorption, below the Tauc gap or under 0.25 eV in r²SCAN. A nearly gapless cell's index can be a fifth from the others'.", "check_against_measurements": {"summary": "Against measurements on chalcogenide films and glasses, this method's mean error, and its root-mean-square error in a change, were: density 3% low and 4% (32 cases, and 1 with no value); Young's modulus 14% low and 20% (32 cases); index 7% high and 11% (18 cases); dielectric constant κ 4% high and 24% (8 cases, and 2 with no value); Tauc gap 22% low and 29% (27 cases). Over amorphous materials of all sorts, they were 1% high and 2% for 50 bond lengths, and 1% high and 13% for 53 coordination numbers. Between like materials the Tauc gap did no better than predicting no change. There were too few cases to judge dielectric constant κ. No formation energy or thermal conductivity was compared.", "properties": {"density": {"bar": "met", "least_change_taken_as_resolved": "10%"}, "Young's modulus": {"bar": "missed, with an error in a change of 20%, against a bar of 13% and 44% for predicting no change", "least_change_taken_as_resolved": "22%"}, "refractive index": {"bar": "missed, with an error in a change of 11%, against a bar of 3.5% and 22% for predicting no change", "least_change_taken_as_resolved": "13%"}, "mean bond length": {"bar": "missed, with an error in a change of 2.7% among films, against a bar of 2% and 22% for predicting no change", "least_change_taken_as_resolved": "4%"}, "mean coordination number": {"bar": "missed, with an error in a change of 13% (15% among films), against a bar of 10% and 69% for predicting no change", "least_change_taken_as_resolved": "17%"}}, "failed": {"Tauc gap, between like materials": "an error in a change of 29%, against a bar of 9% and 24% for predicting no change"}}, "atoms_in_the_cell": {"Ge": 5, "S": 17, "Se": 78}, "density_g_per_cm3": 3.861, "youngs_modulus_gpa": 11.648, "mean_coordination": 2.1, "mean_bond_length_angstrom": 2.317, "formation_energy_ev_per_atom": 0.051, "static_dielectric_constant": 7.358, "refractive_index": 2.476, "tauc_gap_ev": 1.776, "bulk_modulus_gpa": 9.258, "shear_modulus_gpa": 4.514, "electronic_dielectric_constant": 6.184, "hse06_gap_between_levels_at_gamma_ev": 1.953, "failures": [], "structure_from_the_learned_potential": {"cubic_cell_side_angstrom": 14.484, "positions_angstrom": {"Ge": [[3.959, 10.619, 11.64], [12.182, 0.594, 2.797], [1.446, 5.501, 13.476], [12.052, 4.09, 2.337], [1.172, 4.168, 1.741]], "S": [[2.588, 8.2, 9.727], [12.781, 1.303, 4.861], [4.984, 8.053, 1.679], [13.091, 0.214, 10.472], [9.714, 4.3, 8.454], [4.997, 0.75, 8.989], [1.598, 13.209, 5.716], [8.89, 8.29, 10.532], [3.472, 0.631, 1.184], [2.885, 9.79, 8.506], [3.782, 13.13, 1.345], [3.06, 4.124, 11.075], [7.21, 2.009, 1.288], [9.528, 12.397, 8.26], [0.25, 4.334, 9.105], [14.088, 3.66, 3.223], [9.138, 11.789, 0.322]], "Se": [[6.99, 5.841, 4.899], [9.705, 1.168, 9.933], [13.282, 0.18, 13.755], [3.367, 5.258, 7.623], [12.887, 9.383, 10.392], [4.726, 10.755, 9.368], [1.327, 6.475, 1.182], [7.213, 5.576, 2.577], [10.869, 0.852, 5.87], [8.207, 6.579, 13.801], [5.356, 6.606, 7.618], [2.191, 13.458, 7.804], [2.611, 9.826, 2.764], [13.549, 4.388, 10.938], [9.317, 7.592, 1.124], [11.03, 8.677, 14.401], [11.158, 2.635, 8.814], [9.798, 8.875, 8.51], [0.812, 11.38, 2.558], [7.722, 11.136, 5.155], [5.038, 5.805, 1.803], [7.87, 3.442, 7.564], [2.239, 12.231, 0.006], [9.63, 10.227, 13.316], [2.852, 9.531, 5.056], [11.037, 5.233, 4.156], [8.205, 9.936, 3.158], [3.101, 3.434, 2.982], [0.785, 0.753, 10.535], [4.101, 2.383, 11.901], [1.976, 9.232, 11.617], [1.331, 1.165, 8.334], [3.954, 8.448, 14.289], [5.906, 2.182, 10.396], [1.088, 3.21, 14.059], [8.562, 14.422, 8.291], [1.355, 7.803, 5.634], [2.477, 1.203, 3.158], [7.854, 6.391, 10.303], [11.619, 9.949, 5.736], [3.583, 5.788, 12.464], [12.003, 6.601, 8.129], [13.71, 8.208, 8.453], [14.116, 0.22, 1.462], [13.684, 10.671, 6.528], [7.593, 0.362, 4.659], [13.894, 12.937, 5.593], [6.659, 9.461, 6.365], [10.7, 2.197, 1.911], [12.986, 12.985, 9.116], [6.107, 0.951, 2.825], [11.975, 8.84, 3.661], [5.618, 7.06, 9.896], [12.846, 6.77, 4.199], [5.616, 9.36, 12.82], [2.606, 5.801, 5.499], [13.668, 10.187, 1.345], [8.214, 0.478, 0.058], [6.85, 13.735, 11.328], [10.831, 13.103, 3.011], [13.792, 10.919, 13.576], [4.815, 1.665, 6.978], [7.305, 11.177, 1.384], [14.242, 6.371, 11.996], [8.437, 7.95, 6.884], [7.602, 11.506, 11.023], [12.159, 12.63, 13.523], [7.829, 3.597, 5.255], [3.288, 12.75, 12.382], [6.285, 13.925, 13.567], [12.349, 5.42, 0.388], [13.351, 4.819, 7.401], [10.794, 13.033, 5.373], [9.847, 11.946, 10.376], [8.886, 4.343, 13.971], [5.681, 14.254, 5.832], [14.238, 11.262, 10.245], [11.111, 4.255, 13.254]]}}, "structure_relaxed_by_dft": {"cubic_cell_side_angstrom": 14.486, "positions_angstrom": {"Ge": [[3.972, 10.695, 11.655], [12.224, 0.571, 2.83], [1.486, 5.456, 13.382], [12.075, 4.013, 2.201], [1.226, 4.105, 1.645]], "S": [[2.526, 8.36, 9.659], [12.879, 1.293, 4.874], [4.961, 7.961, 1.648], [13.089, 0.302, 10.497], [9.518, 4.362, 8.401], [4.926, 0.646, 8.973], [1.692, 12.968, 5.826], [8.842, 8.379, 10.53], [3.567, 0.563, 1.335], [2.846, 9.983, 8.515], [3.799, 13.052, 1.401], [3.085, 4.168, 10.99], [7.149, 2.013, 1.299], [9.436, 12.481, 8.249], [0.044, 4.044, 9.107], [14.112, 3.585, 3.098], [9.215, 11.831, 0.366]], "Se": [[6.961, 5.932, 4.85], [9.671, 1.253, 9.927], [13.375, 0.222, 13.797], [3.393, 5.196, 7.607], [12.896, 9.44, 10.567], [4.74, 10.842, 9.382], [1.276, 6.421, 1.097], [7.332, 5.604, 2.567], [11.018, 0.815, 5.981], [8.204, 6.675, 13.717], [5.282, 6.705, 7.571], [2.193, 13.381, 7.922], [2.525, 9.717, 2.772], [13.381, 4.452, 10.88], [9.339, 7.564, 1.099], [11.067, 8.657, 14.402], [11.028, 2.752, 8.752], [9.872, 8.881, 8.556], [0.793, 11.35, 2.606], [7.939, 11.147, 5.138], [5.186, 5.733, 1.644], [7.655, 3.493, 7.579], [2.228, 12.26, 0.005], [9.711, 10.282, 13.353], [2.799, 9.402, 5.052], [11.039, 5.134, 4.026], [8.237, 9.904, 3.119], [3.158, 3.405, 2.927], [0.793, 0.77, 10.494], [4.099, 2.396, 11.844], [1.974, 9.335, 11.599], [1.343, 1.12, 8.278], [3.955, 8.418, 14.267], [5.88, 2.115, 10.37], [1.168, 3.157, 13.943], [8.521, 0.071, 8.254], [1.299, 7.741, 5.781], [2.535, 1.196, 3.283], [7.786, 6.494, 10.322], [11.639, 9.824, 5.826], [3.634, 5.808, 12.399], [11.92, 6.548, 8.146], [13.646, 8.151, 8.683], [14.189, 0.185, 1.512], [13.649, 10.631, 6.686], [7.779, 0.56, 4.735], [13.982, 12.825, 5.653], [6.803, 9.583, 6.436], [10.709, 2.107, 1.861], [12.83, 13.049, 9.185], [6.192, 0.907, 2.904], [12.043, 8.769, 3.752], [5.585, 7.234, 9.835], [12.872, 6.635, 4.193], [5.642, 9.51, 12.887], [2.514, 5.72, 5.533], [13.591, 10.241, 1.385], [8.214, 0.546, 0.033], [6.813, 13.722, 11.356], [10.824, 13.114, 3.08], [13.762, 10.96, 13.619], [4.785, 1.484, 6.951], [7.358, 11.204, 1.373], [14.383, 6.374, 11.835], [8.499, 7.99, 6.903], [7.631, 11.504, 11.094], [12.187, 12.709, 13.515], [7.565, 3.59, 5.256], [3.243, 12.828, 12.394], [6.284, 13.927, 13.61], [12.314, 5.288, 0.194], [13.427, 5.016, 7.316], [10.902, 13.023, 5.453], [9.825, 12.04, 10.358], [8.715, 4.399, 13.874], [5.954, 14.168, 5.89], [14.172, 11.352, 10.227], [10.938, 4.129, 13.175]]}}, "run_times": ["melt and quench on a learned NEP in LAMMPS, and an anneal on PET-MAD-S 1.6, 6 runs (100 atoms): 1,018 to 1,081 s each on 4 vCPUs (AMD EPYC).", "r²SCAN+rVV10 relaxation in VASP, 6 runs (100 atoms): 785 to 3,427 s each on 16 vCPUs (AMD EPYC, Intel Xeon).", "r²SCAN response to a field in VASP, 4 runs (100 atoms): 1,822 to 4,208 s each on 16 vCPUs (AMD EPYC).", "r²SCAN+rVV10 force constants in VASP, 4 runs (100 atoms): 643 to 1,033 s each on 16 vCPUs (AMD EPYC).", "r²SCAN+rVV10 elastic constants in VASP, 6 runs (100 atoms): 953 to 1,639 s each on 16 vCPUs (AMD EPYC).", "HSE06 levels in VASP, 4 runs (100 atoms): 178 to 354 s each on 16 vCPUs (AMD EPYC, Intel Xeon).", "r²SCAN optical spectrum in VASP, 4 runs (100 atoms): 814 to 1,018 s each on 16 vCPUs (AMD EPYC)."]}